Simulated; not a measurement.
{"formula": "YRuCu", "space_group": "Cmcm", "property": "Bader charges", "method": {"name": "r²SCAN, with Bader's analysis of the density", "program": "our DFT code", "known_error": "In our tests on over 100 crystals, our DFT code's and VASP's mean charges of an element differed by 0.01 e in the median, and by about 0.3 e at most, in perchlorates, where our DFT code's match a calculation with all the electrons."}, "notes": ["A Bader charge is not an oxidation state: in a salt it's usually smaller, and in an alloy it also counts how the atoms share the space.", "Our own script averages the atoms' charges, and gives any maximum of the density on a bond between two like atoms of a non-metal or metalloid to those atoms.", "Electrons between the atoms, as in an electride, count as an atom's unless the density has a maximum there."], "values": {"mean_charges_e": {"Y": 1.59, "Ru": -0.93, "Cu": -0.67}, "mean_basin_volumes_Å3": {"Y": 15.3, "Ru": 21.4, "Cu": 16.1}}, "structure": {"cell": {"a": 4.338, "b": 9.512, "c": 5.125}, "sites": [["Y", "4c", 0, 0.2918, 0.25], ["Ru", "4a", 0, 0, 0], ["Cu", "4c", 0, 0.5753, 0.25]], "relaxed_in": "r²SCAN", "starting_structure": "a calculated one from the Alexandria database"}, "ground_state": {"method": "r²SCAN", "program": "our DFT code", "energy_above_hull_meV_per_atom": 69, "magnetic_order": "none"}, "notes_on_the_results": {"notes": ["The remaining notes are on the crystal's structure and ground state.", "The crystal lies 69 meV per atom above another structure of this formula, one from Alexandria in space group Imma."]}, "run_times": {"this_property": ["Our DFT code, r²SCAN single point with Bader charges (6 atoms, 864 k-points): 41 s on 4 vCPUs (Intel Xeon)."]}}